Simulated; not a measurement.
{"formula": "TlBS2", "space_group": "R-3c", "property": "orbital make-up of the electronic states", "method": {"name": "r²SCAN+rVV10, with Löwdin's projections of the states", "program": "our DFT code", "known_error": "In our tests on 61 crystals, our DFT code and VASP agreed within 0.05 eV on a centre and 1 point on a share nine times in ten, but another choice of orbitals often changes a share by 10 to 60% of itself, and typically moves a centre by 0.1 eV, or by 0.3 for an early metal's d and 0.7 for a metal's p."}, "notes": ["Our DFT code projects the states on free atoms' orbitals, made orthogonal by Löwdin's method, and our own script averages over energy, so counts and shares are approximate.", "A shell's centre is the mean energy of the middle 80% of its filled states, over all its element's atoms, and its marks are the means around their 10% and 90% points. Its count includes its share of the bonds, so a formally empty shell has one too.", "Energies are from the valence-band top, and states are counted down to −17 eV. A shell may have gaps between its marks, so its centre is a mean and needn't be a level. Weight in a distant band can pull a mark far out, and the centre too.", "The shares of the highest filled and the lowest empty state are means over any states that are degenerate with them. Those within 0.3 eV can differ, since a flatter band nearby can outweigh that state.", "The rest of the states lies in shells that aren't named, such as most elements' outer s, or in no orbital, as between the atoms.", "These states are calculated without spin–orbit coupling, which would split Tl 6p.", "The remaining notes are on the crystal's structure and ground state.", "The gap in r²SCAN+rVV10 is typically 20 to 30% too narrow, by our tests.", "With spin–orbit coupling a gap in r²SCAN+rVV10 is usually too narrow, so it needn't be nearer the real one than the gap without."], "structure": {"cell": {"a": 15.956, "c": 7.827}, "sites": [["Tl", "18e", 0.4617, 0, 0.25], ["B", "18e", 0.1113, 0, 0.25], ["S", "18e", 0.2229, 0, 0.25], ["S", "18e", 0.883, 0, 0.25]], "relaxed_in": "r²SCAN+rVV10", "starting_structure": "a calculated one from the Open Quantum Materials Database"}, "values": {"filled_shells": {"Tl 6s": {"electrons_per_atom": 1.9, "centre_eV": -4.3, "lower_mark_eV": -6.1, "upper_mark_eV": -0.9}, "Tl 6p": {"electrons_per_atom": 0.9, "centre_eV": null, "lower_mark_eV": null, "upper_mark_eV": -1.0}, "B 2p": {"electrons_per_atom": 2.3, "centre_eV": null, "lower_mark_eV": null, "upper_mark_eV": -2.7}, "S 3p": {"electrons_per_atom": 4.4, "centre_eV": -3.28, "lower_mark_eV": -7.1, "upper_mark_eV": -1.0}}, "shares_within_0.3_eV_of_the_valence_band_top_percent": {"S 3p": 70, "Tl 6s": 20, "Tl 6p": 6, "B 2p": 1, "the rest": 2}, "shares_within_0.3_eV_of_the_conduction_band_bottom_percent": {"B 2p": 52, "Tl 6p": 23, "S 3p": 15, "the rest": 10}, "shares_of_the_highest_filled_state_percent": {"S 3p": 73, "Tl 6s": 18, "Tl 6p": 5, "B 2p": 1, "the rest": 2}, "shares_of_the_lowest_empty_state_percent": {"B 2p": 52, "Tl 6p": 24, "S 3p": 13, "the rest": 10}}, "ground_state": {"method": "r²SCAN+rVV10", "program": "our DFT code", "energy_above_hull_meV_per_atom": 25, "magnetic_order": "none"}, "notes_on_the_results": {"notes": ["Part of Tl 6p lies far down, among the s bands, which pull its lower mark down to −13.3 eV, and can pull its centre too, which comes out at −4.15 eV, so neither is given as a value.", "Part of B 2p lies far down, among the s bands, which pull its lower mark down to −13.9 eV, and can pull its centre too, which comes out at −6.76 eV, so neither is given as a value.", "The remaining notes are on the crystal's structure and ground state.", "The crystal lies 25 meV per atom above another structure of this formula, a measured one (COD 4027829) in space group R-3m."]}, "run_times": {"this_property": ["Our DFT code, r²SCAN+rVV10 single point with density of states (24 atoms, 4×4×4 k-mesh, 8×8×8 k-mesh for the density of states): 40 s on 16 vCPUs (Intel Xeon)."]}}